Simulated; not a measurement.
{"formula": "SbCNS3F6", "space_group": "P-1", "property": "effective masses", "method": {"name": "r²SCAN+rVV10 without spin–orbit coupling or phonons, as the bare bands' conductivity masses, averaged over each edge's carriers at 300 K", "program": "The DFT code and BoltzTraP2 26.3.1"}, "notes": ["A carrier's mass is the harmonic mean over directions.", "The distance to the next band is the least at one k-point, among the states within 0.1 eV of the edge.", "The moments are held in their order, which a real crystal may have lost at 300 K. Another order, even of nearly the same energy, can halve or double a heavy mass.", "Values are capped at 50 mₑ. A heavier mass is only rough, and the interpolation's noise can make it far too light.", "The remaining notes are on the crystal's structure and ground state.", "A non-collinear magnetic order, of which none was calculated, may be lower.", "r²SCAN+rVV10 can choose the wrong magnetic order, or give one to a crystal that really has none."], "caution": "Some of these results are doubtful; see the notes after them.", "values": {"electron_mass_mₑ": 15, "electron_masses_by_direction_mₑ": {"at 21° from the normal to the bc plane": 6.8, "at 17° from [10−1]": 23, "at 17° from b": "over 50"}, "electron_density_of_states_mass_mₑ": 13, "effective_density_of_conduction_states_at_300_K_per_cm3": 1.2e+21, "distance_to_the_next_conduction_band_of_its_spin_eV": 0.0, "hole_mass_mₑ": 14, "hole_masses_by_direction_mₑ": {"at 31° from the normal to the bc plane": 6.9, "at 7° from [10−1]": 20, "at 7° from the normal to the ac plane": "over 50"}, "hole_density_of_states_mass_mₑ": 12, "effective_density_of_valence_states_at_300_K_per_cm3": 1.1e+21, "distance_to_the_next_valence_band_of_its_spin_eV": 0.01}, "structure": {"cell": {"a": 5.178, "b": 8.153, "c": 9.207, "alpha": 98.59, "beta": 93.81, "gamma": 106.04}, "sites": [["Sb", "2i", 0.0185, 0.1506, 0.2696], ["C", "2i", 0.4921, 0.4548, 0.9251], ["N", "2i", 0.3435, 0.4841, 0.82], ["S", "2i", 0.3274, 0.3931, 0.6526], ["S", "2i", 0.3184, 0.6928, 0.1028], ["S", "2i", 0.4123, 0.7609, 0.3256], ["F", "2i", 0.0258, 0.9169, 0.2192], ["F", "2i", 0.0303, 0.3867, 0.3293], ["F", "2i", 0.1467, 0.9023, 0.5597], ["F", "2i", 0.1854, 0.2091, 0.1009], ["F", "2i", 0.3228, 0.9036, 0.8404], ["F", "2i", 0.3628, 0.2071, 0.3845]], "relaxed_in": "r²SCAN+rVV10", "starting_structure": "a measured one from the Crystallography Open Database"}, "ground_state": {"method": "r²SCAN+rVV10", "program": "dft", "energy_above_hull_meV_per_atom": 87, "magnetic_order": "antiferromagnetic"}, "notes_on_the_results": {"notes": ["Electrons: 6.83 mₑ at 21° from the normal to the bc plane, 23.4 at 17° from [10−1] and 97 at 17° from b, with a harmonic mean of 15.0. Their density-of-states mass, with all bands and valleys, is 13.1 mₑ. At the edge's own wavevector, the next band of its spin lies 0.07 eV higher. Among the states within 0.1 eV of the edge, that vertical distance falls to zero.", "Holes: 6.93 mₑ at 31° from the normal to the bc plane, 20.4 at 7° from [10−1] and 64 at 7° from the normal to the ac plane, with a harmonic mean of 14.3. Their density-of-states mass, with all bands and valleys, is 12.4 mₑ. At the edge's own wavevector, the next band of its spin lies 0.08 eV lower. Among the states within 0.1 eV of the edge, that vertical distance falls to about 0.01 eV.", "The gap of these bands, 0.80 eV, is well under HSE06's, 1.60, so their edges may be other states than the real ones, or have other shapes.", "The magnetic cell is twice as large as the crystal's primitive cell. That folds the bands, so the next band can be the same one, brought from another wavevector.", "The remaining notes are on the crystal's structure and ground state.", "Its volume ends 8% smaller and its cell's a ends 8% shorter than in the measured structure from which it began. The calculation leaves out thermal and zero-point expansion.", "Where a spin is spread over several atoms, as here, the gap in r²SCAN+rVV10 was typically about half of HSE06's in our tests."], "on_the_method": {"known_error": "We have no test on magnets or on crystals of molecules or on bands as narrow as its electrons' and holes', whose masses depend strongly on the functional, and whose real carriers often hop as small polarons."}}, "run_times": {"this_property": ["r²SCAN+rVV10 single point with band energies, 6 runs (48 atoms, 60 k-points, spin-polarised): from 49 s (bands at 42 k-points) to 4.1 min (bands at 320 k-points) on 16 vCPUs, summing to 14 min.", "BoltzTraP2, band interpolation and Boltzmann transport (48 atoms, 8 bands, 563 irreducible k-points): 7 s on 4 vCPUs (AMD EPYC).", "Together these used 3.6 vCPU-hours."]}}